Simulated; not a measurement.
{"property": "adsorption energy", "adsorbate": "H2", "adsorbate_name": "hydrogen", "adsorbate_formula": "H2", "surface": "bare θ-TaN(0001), ending in Ta", "series": ["Adsorption of light diatomic gases on bare θ-TaN(0001), ending in Ta, changing the molecule"], "definition": "The energy of the slab with one adsorbate, less those of the relaxed clean slab and the free adsorbate, so that a negative one means binding. It has no zero-point, thermal or spin–orbit term.", "method": "Plane-wave PAW DFT, with a dipole correction and Gaussian smearing of 0.2 eV, extrapolated to none. r²SCAN+rVV10 relaxed the slabs at a cutoff of 570 eV with a shifted 2×2 mesh, and their energies are single points with a shifted 3×3 mesh. rev-vdW-DF2, vdW-DF2 and RPBE each relaxed the lowest structure and its references again, with no search of its own (so a looser form may be lower in it) and with the slab scaled to its own lattice, at 510 eV (570 for vdW-DF2). The free adsorbate is in a box, at Γ with 0.01 eV of smearing. The DFT code's cutoffs are the middle of a smooth edge, and its single points have its search for lower electronic states. The slab's runs have no spin.", "slab": "The slab was cut from the bulk crystal, with 7 atomic layers, and Ta outermost on both sides. The lowest 3 are held at the bulk's places. Its cell has 48 Ta and 36 N, and one adsorbate on one side, which is 1.12 per nm².", "search": "The learned potential PET-MAD with D3 and another learned potential proposed poses from 208 starts and 24 further moves. DFT took a few steps in 8 trials, and went on to relax 5. The search was for the whole molecule, and didn't look for its reactions, whose products may lie much lower. Starts were put in contact, so a barrier may lie between the gas and a structure here.", "known_errors": "Against 5 measured energies of small molecules on RuO₂, IrO₂ and TiN, r²SCAN+rVV10 failed our check. It missed them by 0.47 eV on average (41% of their mean), mostly binding too strongly. The other methods' errors in the energies were 31% in rev-vdW-DF2, 17% in vdW-DF2 and 36% in RPBE. None of those adsorbates split or took the slab's atoms. Against the RPA on its own structures, on Cu, Ru, Mo and TiN, r²SCAN+rVV10 bound molecules more strongly by 0.42 eV on average (44%, in 38 cases), and atoms and radicals by 0.45 eV (12%, in 17). rev-vdW-DF2 did so by 21% and 13%. In 70 random cases, two searches that were at least as thorough as this one differed by over 0.05 eV in five (by up to 1.2 eV, or about 50%), and in a sixth only one of them found a minimum with the molecule whole. So a lower structure is missed in a few per cent or more. In 25 cases, 1.3 to 2 times the area moved the energy by 0.02 eV on average (1%), and 0.19 at most. On ten metallic faces two more held layers moved CO's and O's energies by 0.06 eV on average (2%), and by 0.13 at most.", "notes": ["θ-TaN has the structure of WC, and isn't the usual hexagonal phase, ε. Barrier films are mostly cubic or amorphous.", "The energies here count from a higher, metastable form."], "outcome": "No start stayed whole when DFT relaxed it, even one that began with no bond to the surface, so there is no value for the whole adsorbate. The rest is for the lowest product of those starts or of the same at other sites, which needn't be the lowest that there is.", "energy_of_that_product_eV": {"r²SCAN+rVV10": -2.92, "rev-vdW-DF2": -2.59, "vdW-DF2": -2.17, "RPBE": -2.36}, "agreement": "The 4 functionals agree on the sign. They span 0.75 eV, or 26% of r²SCAN+rVV10's value.", "in_r²SCAN+rVV10": {"geometry": {"about": "A bond here is a distance within 0.4 Å of the sum of two covalent radii, or 0.3 Å with H.", "binding": "It is split into 2 × H (bonded to the surface's Ta). Within the adsorbate 1 H–H bond opened.", "bonds_to_the_surface": {"adsorbate H to surface Ta (which had 3 N among its neighbours)": {"ang": [1.99, 1.99, 2.0, 2.0, 2.0, 2.0], "bond_index_ICOBI": [0.26, 0.26, 0.26, 0.25, 0.26, 0.25]}}, "height_of_its_lowest_H_over_the_outermost_Ta_ang": 1.06, "largest_move_in_the_slab_but_for_H_ang": {"Ta": 0.03}, "shortest_distance_to_its_periodic_images_ang": 7.76}, "rVV10's_term_within_the_whole_eV": -0.07, "bader_charges_e": {"net_on_the_adsorbate's_atoms": -1.33, "at_its_closest_bonds_before_and_after": {"adsorbate H": [0.0, -0.67], "surface Ta (which had 3 N among its neighbours)": [0.79, 1.0]}}, "dipole_of_the_free_adsorbate_debye": 0.0, "work_function_clean_and_covered_eV": [5.23, 5.18], "d_band_centre_of_the_clean_site_from_the_fermi_level_eV": {"Ta": 1.42}, "other_relaxed_structures": [{"binding": "It is split into 2 × H (bonded to the surface's Ta). Within the adsorbate 1 H–H bond opened.", "energy_from_the_same_zero_eV": -2.74}], "structure": {"about": "In Å, from the slab's nearest atom, with z along the outward normal.", "cell_ang": [[10.15, 0.0, 0.0], [-5.075, 8.79, 0.0], [0.0, 0.0, 26.0]], "adsorbate": ["H -0.84 -1.46 1.06", "H -3.37 -2.93 1.06"], "nearest_atoms_of_the_slab": ["Ta 0.00 0.00 0.00", "Ta -5.06 -2.92 0.00", "Ta -2.53 -1.46 0.00", "Ta -2.53 -4.40 0.00", "Ta 0.02 -2.92 0.00", "N -1.68 -2.92 -1.46", "N -4.22 -4.39 -1.46", "N 0.85 -1.46 -1.46", "N -1.69 0.01 -1.46", "N -4.22 -1.45 -1.46", "Ta -2.54 1.48 0.00", "Ta -5.08 -5.87 0.00", "Ta -5.07 0.02 0.00", "Ta 2.57 -1.45 0.00"]}}, "as_the_other_functionals_relaxed_it": {"rev-vdW-DF2": {"lattice_longer_by_percent": 0.3, "bond_from_its_H_to_Ta_ang": 2.0}, "vdW-DF2": {"lattice_longer_by_percent": 2.7, "bond_from_its_H_to_Ta_ang": 2.03}, "RPBE": {"lattice_longer_by_percent": 1.2, "bond_from_its_H_to_Ta_ang": 2.02}}, "orbital_levels_from_the_vacuum_eV": {"about": "An empty level within 1.2 eV of the vacuum is left out.", "r²SCAN+rVV10": {"free_adsorbate": {"highest_filled": -10.78}}}, "runs_below": "They are those on the slab with its adsorbate, and any that ran out of memory. The references' had like inputs, and are left out with their warnings. The first steps were stopped after six on purpose, which the DFT code can call a failure.", "run_times": ["relaxations with a learned potential, and not DFT (86 atoms): 9 s on one shared H100.", "search for poses with the learned potential PET-MAD-S 1.6.0 and D3 (86 atoms): 472 s on 16 vCPUs (AMD EPYC).", "r²SCAN+rVV10 first steps from several poses in the DFT code, 3 runs (86 atoms): 216 to 752 s each on 8 vCPUs (AMD EPYC).", "r²SCAN+rVV10 relaxation, 4 runs (86 atoms): 107 to 1,008 s each on 8 vCPUs (AMD EPYC, Intel Xeon).", "run in the DFT code that needed more memory, 2 runs: 405 to 2,575 s each on 8 vCPUs (AMD EPYC, Intel Xeon).", "r²SCAN+rVV10 single point (86 atoms): 1,149 s on 16 vCPUs (Intel Xeon).", "r²SCAN+rVV10 single point (86 atoms): 1,670 s on 8 vCPUs (Intel Xeon).", "rev-vdW-DF2 relaxation (86 atoms): 186 s on 8 vCPUs (Intel Xeon).", "rev-vdW-DF2 single point (86 atoms): 160 s on 8 vCPUs (Intel Xeon).", "vdW-DF2 relaxation (86 atoms): 354 s on 8 vCPUs (Intel Xeon).", "vdW-DF2 single point (86 atoms): 196 s on 8 vCPUs (Intel Xeon).", "RPBE relaxation (86 atoms): 104 s on 8 vCPUs (AMD EPYC).", "RPBE single point (86 atoms): 262 s on 8 vCPUs (Intel Xeon)."]}